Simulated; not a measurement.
{"formula": "Si3N4", "space_group": "P6_3/m", "property": "lattice thermal conductivity", "of": {"temperature_K": 300}, "method": {"name": "the phonons' Boltzmann equation with three-phonon, four-phonon and isotope scattering, and wave-like tunnelling between branches, on forces from r²SCAN", "program": "The DFT code, phono3py 4.13 and FourPhonon 1.3, with our own scripts for the force constants", "known_error": "In our test of r²SCAN near 300 K on 44 crystals that are bonded in three dimensions, it lay typically 13% above single crystals' measured values and 50% above polycrystals', and one in ten was off by a factor of 2."}, "notes": ["The conductivity is a mean over directions, for the perfect lattice as it is at 0 K, whether or not that survives to this temperature.", "The force constants were fitted to the forces in 86 randomly displaced supercells, with Born charges found by perturbation theory with r²SCAN.", "The strongest bonds set the cubic forces' share, which says little of a loosely held atom.", "The carriers' medians are weighted by the heat that each mode carries, and that of the free path needn't be the product of the other two. These medians follow whichever modes still carry the heat, so more scattering can raise them.", "The carriers' speed along a direction is only its part that way, and the figures that name no direction are of the mean.", "Branches are counted from the lowest at each wavevector.", "The phonons' mesh has 735 wavevectors, and a listed mode's share of the heat is that of all its equivalent wavevectors together. The modes nearest Γ also stand for the longer waves that the mesh misses, so their shares, and those of the lowest frequencies, depend on the mesh.", "The grains' walls are taken to scatter every phonon.", "Wavevectors q are in the reciprocal axes of the conventional cell.", "The remaining notes are on the crystal's structure and ground state.", "The gap in r²SCAN is typically 20 to 30% too narrow, by our tests."], "structure": {"cell": {"a": 7.606, "c": 2.906}, "sites": [["Si", "6h", 0.1754, 0.406, 0.25], ["N", "2c", "1/3", "2/3", 0.25], ["N", "6h", 0.3303, 0.2991, 0.25]], "relaxed_in": "r²SCAN", "starting_structure": "a measured one from the Crystallography Open Database"}, "values": {"conductivity_W_per_m_K": 200, "conductivity_by_axis_W_per_m_K": {"a": 140, "b": 140, "c": 330}, "isotopically_pure_conductivity_W_per_m_K": 210, "conductivity_in_100_nm_grains_W_per_m_K": 65, "lattice_thermal_diffusivity_mm2_per_s": 96, "isochoric_heat_capacity_MJ_per_m3_K": 2.09, "heat_carriers": {"median_free_path_nm": 240, "median_speed_km_per_s": 5.8, "median_lifetime_ps": 42, "percent_of_heat_capacity_that_carries_half_the_heat": 2.9}, "heat_carriers_along_the_best_direction": {"median_speed_km_per_s": 4.9, "median_lifetime_ps": 30, "percent_of_heat_capacity_that_carries_half_the_heat": 3.3}, "heat_carriers_along_the_worst_direction": {"median_speed_km_per_s": 4.5, "median_lifetime_ps": 59, "percent_of_heat_capacity_that_carries_half_the_heat": 0.85}, "frequency_below_which_heat_is_carried_cm-1": {"50%": 172, "90%": 380}, "percent_of_heat_by_frequency_cm-1": {"0 to 50": 7, "50 to 100": 14, "100 to 150": 23, "150 to 200": 13, "200 to 250": 13, "250 to 300": 9, "300 to 350": 8, "350 to 400": 6, "400 to 450": 3, "over 450": 4}, "percent_of_heat_by_branch": {"1": 20, "2": 24, "3": 18, "4": 4, "5": 4, "6": 3, "7 to 42": 26}, "modes_that_carry_the_most_heat": [{"branch": 3, "at": "q = (1/7, 0, 1/15)", "equivalent_wavevectors": 12, "frequency_cm-1": 120, "speed_km_per_s": 12, "lifetime_ps": 100, "percent_of_heat": 4.8}, {"branch": 3, "at": "q = (1/7, 0, 0)", "equivalent_wavevectors": 6, "frequency_cm-1": 84, "speed_km_per_s": 11, "lifetime_ps": 170, "percent_of_heat": 4.3}, {"branch": 2, "at": "q = (1/7, 0, 1/15)", "equivalent_wavevectors": 12, "frequency_cm-1": 80, "speed_km_per_s": 7.5, "lifetime_ps": 170, "percent_of_heat": 3.6}, {"branch": 1, "at": "q = (1/7, 0, 0)", "equivalent_wavevectors": 6, "frequency_cm-1": 42, "speed_km_per_s": 5.8, "lifetime_ps": 350, "percent_of_heat": 2.3}, {"branch": 2, "at": "q = (1/7, 0, 0)", "equivalent_wavevectors": 6, "frequency_cm-1": 43, "speed_km_per_s": 5.6, "lifetime_ps": 370, "percent_of_heat": 2.3}, {"branch": 1, "at": "q = (1/7, 0, 1/15)", "equivalent_wavevectors": 12, "frequency_cm-1": 62, "speed_km_per_s": 5.8, "lifetime_ps": 160, "percent_of_heat": 2.0}, {"branch": 3, "at": "q = (0, 0, 1/15)", "equivalent_wavevectors": 2, "frequency_cm-1": 100, "speed_km_per_s": 13, "lifetime_ps": 160, "percent_of_heat": 2.0}, {"branch": 2, "at": "q = (1/7, 1/7, 1/15)", "equivalent_wavevectors": 12, "frequency_cm-1": 107, "speed_km_per_s": 7.4, "lifetime_ps": 95, "percent_of_heat": 1.5}], "heat_capacity_weighted_anharmonic_linewidth_percent_of_frequency": 0.17, "cubic_forces_at_classical_thermal_displacements_percent_of_harmonic": 11, "four_phonon_percent_of_heat_carrying_phonons_scattering": 2, "tunnelling_percent_of_conductivity": 0}, "measured": ["Measured: thermal conductivity 30 W/(m K) (ceramic, hot-pressed, average of commercial grades).", "Measured: thermal conductivity 69 W/(m K) (in the basal plane, 300 K).", "Measured: thermal conductivity 180 W/(m K) (along c, 300 K).", "Measured: thermal conductivity 20 W/(m K) (ceramic, 300 to 1260 K, hot-pressed, mean over range).", "Measured: thermal conductivity 180 W/(m K) (β, along c, individual grain in sintered ceramic, thermoreflectance microscopy).", "Measured: thermal conductivity 29 W/(m K) (ceramic, hot-pressed sintered body)."], "ground_state": {"method": "r²SCAN", "program": "dft", "energy_above_hull_meV_per_atom": 0, "magnetic_order": "none"}, "notes_on_the_results": {"notes": ["The conductivity would be 2% higher without four-phonon scattering, and 5% lower in the relaxation-time approximation.", "Our own correction for the longest sound waves, which phono3py's mesh samples poorly, gives 10% of the conductivity.", "A separate calculation of its harmonic spectrum, by frozen waves, found no imaginary mode at its own wavevectors."]}, "run_times": {"this_property": ["Drawing of randomly displaced supercells: 1 s on 4 vCPUs (AMD EPYC).", "r²SCAN single point, 42 runs: from 7 s (42 atoms, 18 k-points) to 22 s (70 atoms, 12 k-points) on 16 vCPUs, summing to 10 min.", "r²SCAN single point, 48 runs: from 9 s (42 atoms, 2×2×2 k-mesh) to 49 s (70 atoms, 5 k-points) on 4 vCPUs, summing to 22 min.", "r²SCAN DFPT permittivity and Born charges with their ground state (14 atoms, 72 k-points, 128-point k-mesh for the field's response in a reduced basis): 70 s on 4 vCPUs (Intel Xeon 6975P-C).", "phono3py and FourPhonon, phonon Boltzmann transport with three-phonon scattering and randomly sampled four-phonon processes, after a fit of force constants to given forces (14 atoms, 735 three-phonon q-points): 4.5 min on 16 vCPUs (Intel Xeon).", "Together these used 5.5 vCPU-hours."]}}